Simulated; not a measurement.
{"formula": "Ag2(SH)Cl", "space_group": "P4mm", "property": "Bader charges", "method": {"name": "r²SCAN+rVV10, with Bader's analysis of the density", "program": "our DFT code", "known_error": "In our tests on over 100 crystals, our DFT code's and VASP's mean charges of an element differed by 0.01 e in the median, and by about 0.3 e at most, in perchlorates, where our DFT code's match a calculation with all the electrons."}, "notes": ["A Bader charge is not an oxidation state: in a salt it's usually smaller, and in an alloy it also counts how the atoms share the space.", "Our own script averages the atoms' charges, and gives any maximum of the density on a bond between two like atoms of a non-metal or metalloid to those atoms.", "The remaining notes are on the crystal's structure and ground state.", "r²SCAN+rVV10 puts Cu's and Ag's filled d levels too high, so such a compound's gap is typically 0.6 to 1.1 eV too narrow, and can close."], "caution": "The crystal's structure or ground state is in some doubt; see the notes after the results.", "values": {"mean_charges_e": {"Ag": 0.52, "H": 0.01, "S": -0.37, "Cl": -0.67}, "mean_basin_volumes_Å3": {"Ag": 20.1, "H": 5.3, "S": 19.7, "Cl": 25.5}}, "structure": {"cell": {"a": 4.885, "c": 3.796}, "sites": [["Ag", "2c", 0.5, 0, 0], ["H", "1a", 0, 0, 0.4865], ["S", "1a", 0, 0, 0.1327], ["Cl", "1b", 0.5, 0.5, 0.6001]], "relaxed_in": "r²SCAN+rVV10", "starting_structure": "a calculated one from the Alexandria database"}, "ground_state": {"method": "r²SCAN+rVV10", "program": "our DFT code", "energy_above_hull_meV_per_atom": 37, "magnetic_order": "none"}, "notes_on_the_results": {"notes": ["The remaining notes are on the crystal's structure and ground state.", "The crystal's relaxation moved far from the starting structure."]}, "run_times": {"this_property": ["Our DFT code, r²SCAN+rVV10 single point with Bader charges (5 atoms, 432 k-points): 12 s on 4 vCPUs (Intel Xeon)."]}}